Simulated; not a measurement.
{"formula": "GaVO4", "space_group": "C2/m", "property": "point defect", "of": {"defect": "Mg on Ga's site"}, "method": {"name": "r²SCAN supercell at one k-point, searched from several starting structures in PBEsol, relaxed in VASP, given its energies by single points in our DFT code, corrected for its size, and set against HSE06's band edges", "program": "VASP 6.6.1 for the supercells' structures, with our DFT code for their energies, our DFT code for the band edges and the permittivity, and pydefect 0.10.1 for the correction", "known_error": "Twenty-four acceptors' levels were 0.26 eV from measured ones on average, and mostly too deep; formation energies were 0.5 eV off for Schottky and Frenkel pairs, nearly all in halides, and a like calculation of neutral oxygen vacancies was 0.8 eV off. All those tests but the oxygen vacancies' had VASP's energies for the supercells, and not our DFT code's. The cells weren't relaxed again in our DFT code, which would usually change the energies only slightly."}, "notes": ["Charges from +1 to −1 were calculated, in a supercell of 96 atoms whose images lie 9.8 Å apart. There, at one mean-value k-point, away from Γ, VASP relaxed nine defect structures with PBEsol, and then, with r²SCAN, the best at each charge that the defect held. A relaxation stops, often at its first step in the second functional, once it is predicted to gain under 4 meV more in the first or 8 meV in the second, and that gain is counted. One that runs out of steps may have up to 50 meV left. The size correction (after Kumagai and Oba) uses a static permittivity of 16 to 75 by axis.", "This Mg has no valence electron left to give once the defect's charge is −1, so at +1 the further holes are on the host's atoms. Only the nearest neighbours are listed, so longer bonds may be left out. In such a compound of V, HSE06's gap may be too wide as well as too narrow, and the levels' depths err with it. The edges' error also passes into the formation energies of charged states, and of those with a shallow or localised carrier.", "The remaining notes are on the crystal's structure and ground state.", "In our tests on thirteen oxides of pentavalent V, the gap in r²SCAN was from 13% narrower than the measured one to 30% wider, and more often wider."], "structure": {"cell": {"a": 12.028, "b": 3.615, "c": 6.548, "beta": 107.58}, "sites": [["Ga", "4i", 0.1991, 0, 0.3076], ["V", "4i", 0.0996, 0, 0.7348], ["O", "4i", 0.0488, 0, 0.3491], ["O", "4i", 0.1366, 0, 0.9978], ["O", "4i", 0.2557, 0, 0.6515], ["O", "4i", 0.3712, 0, 0.3046]], "relaxed_in": "r²SCAN", "starting_structure": "a calculated one from the Alexandria database"}, "values": {"host_band_gap_eV": 3.71, "stable_charges": [1, -1], "further_charges_may_be_stable": true, "transition_levels": [{"charges": "+1/-1", "above_valence_band_eV": null, "below_conduction_band_eV": null}], "formation_energy_with_fermi_level_at_valence_band_top_eV": {"+1": null, "-1": 2.95}, "formation_energy_with_fermi_level_in_mid_gap_eV": 1.1, "growth_for_these_energies": {"favours_the_defect": "most", "chemical_potentials_from_elements_at_0_K_eV": {"Mg": -5.52, "Ga": -3.57}, "in_equilibrium_with": ["the phases into which the crystal would decompose, in its place", "O₂ gas at 1000 K and 1 bar", "solid Ga₂O₃ from the Materials Project", "solid GaV₃O₉ from Alexandria", "solid Mg₂V₂O₇ from the Materials Project"]}}, "ground_state": {"method": "r²SCAN", "program": "our DFT code", "energy_above_hull_meV_per_atom": 24, "magnetic_order": "none"}, "notes_on_the_results": {"notes": ["Aligned by the mean electrostatic potential, HSE06's valence-band top lies 0.69 eV below r²SCAN's, and its conduction-band bottom 0.50 eV above r²SCAN's, whose gap is 2.53 eV with the supercell's settings. Unless it is said below, a deep level stays put while those edges move, so its depth changes by that edge's shift.", "The formation energies and levels are from single points in our DFT code with r²SCAN, at the same k-point, on the structures that VASP relaxed: the perfect cell's and the defect's at charges of +1 and −1, and also as the trapped hole distorts it. The elements' energies are our DFT code's too, as the chemical potentials are. The structures, the spins, the orbitals that decide which states count and the relaxation that follows a capture are VASP's. So are r²SCAN's own gap and band edges above.", "At a charge of −1, it has 6 O at 1.94 to 2.22 Å, where Ga had 6 O at 1.88 to 2.15 Å. At a charge of +1, it has 6 O at 1.88 to 2.31 Å, where Ga had 6 O at 1.88 to 2.15 Å, and lies 0.3 Å off the site, and two O have formed a bond of 1.52 Å.", "These energies put the crystal 9 meV per atom above its competing phases of other formulas, which is within the functional's error, so it is taken as level with them, which narrows the chemical potentials' range or fixes them.", "The following capture's numbers are only for information, and aren't settled, since one of its two states is never stable. At a charge of 0 the defect can capture an electron from the conduction-band bottom, which frees 3.07 eV. The atoms then move, by 1.8 amu^½ Å in mass-weighted distance, and give 0.99 eV to phonons, so the emission peaks at 2.08 eV. Of that relaxation, 0.28 eV is the correction for the cell's size, mostly for the ions' polarisation beyond it. The motion and its forces are only those within the cell. By the forces that set off that motion, the phonons' mean energy is 66 meV, and so the Huang–Rhys factor is 15. That makes the band 0.60 eV wide at half its height in the cold, and 0.65 eV at 300 K. The two states' parabolas cross 1.1 eV up, which is the classical barrier to capture without light. Any error in HSE06's gap passes into these energies. This capture is at the level (0/−1), 0.64 eV above the valence-band top and 3.07 eV below the conduction-band bottom. That isn't among the levels above, since the state at a charge of 0 misses being stable by 0.07 eV where it comes nearest. In that state the hole traps itself. 63% of its orbital is on one O, with 23% in all on two more O nearby. The first O's 2 bonds to V, of 1.84 Å, lengthen by 0.11 Å, and its bond to Mg, of 2.15 Å, shortens by 0.01 Å.", "With the Fermi level at the valence-band top, the formation energy is 2.31 eV at a charge of 0. By these runs that charge is never stable.", "O₂ is taken as no richer than at 1000 K and 1 bar, and all else is at 0 K. With the Fermi level less than 0.76 eV below the conduction-band bottom its energy is below zero, so it would form until it had pushed the Fermi level back.", "With two or more holes, this defect may have a lower structure than the search found, since two O atoms can then bond, and not every pair was tried. So the values that this is likeliest to change aren't given, and the others are for the structures that were found.", "The remaining notes are on the crystal's structure and ground state.", "The crystal lies 24 meV per atom above another structure of this formula, one built by analogy with a form of InVO₄, in space group Cmcm."]}, "run_times": {"this_property": ["Our DFT code, r²SCAN single point (12 atoms, 80 k-points): 9 s on 4 vCPUs (Intel Xeon).", "Our DFT code, HSE06 single point with band energies (12 atoms, 80 k-points, bands at 7 k-points): 1.8 min on 16 vCPUs (Intel Xeon).", "Our DFT code, r²SCAN single point with band energies (12 atoms, 196 k-points, bands at 4 k-points): 8 s on 4 vCPUs (Intel Xeon).", "Our DFT code, r²SCAN DFPT Γ-point phonons, permittivity and Born charges with their ground state (12 atoms, 108 k-points, further k-points of its own for the field's response): 27 s on 16 vCPUs (AMD EPYC).", "pydefect, finite-size charge corrections, 18 runs: 3 to 8 s each on 4 vCPUs (AMD EPYC), summing to 72 s.", "Our DFT code, r²SCAN single point, 4 runs (96 atoms, 1 k-point): from 31 s (charged cell) to 1.9 min on 4 vCPUs (Intel Xeon), summing to 3.5 min.", "Our DFT code, r²SCAN single point with band energies (12 atoms, 196 k-points, bands at 18 k-points): 25 s on 4 vCPUs (Intel Xeon).", "Its runs, timed or not, include those on the perfect crystal, and any on an element, but not those behind its hull of competing phases."]}}